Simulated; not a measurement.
{"formula": "WCoB", "space_group": "P2_1/m", "property": "optical response and colour of a metal", "method": {"name": "r²SCAN", "program": "dft", "known_error": "In our tests on 21 metals, its reflectance near 633 nm missed the measured one by 4 percentage points in the median, but by 19 to 28 in copper, TiN and AuAl₂, and in an earlier test by 38 in VN."}, "notes": ["The spectrum is that of independent particles, without local fields or spin–orbit coupling. The free electrons' damping isn't calculated, but taken as 0.1 eV. The transitions between bands are smeared by 0.1 eV, and their lifetimes, which would smooth peaks and dips, are left out.", "A reflectance is a flat surface's at normal incidence, and the colour is that of its mirror reflection in daylight. They and ε are means over polarisations. The film is free-standing and has that mean ε, and the sunlight is AM1.5G. The sphere is far smaller than the wavelength, and a value for a range is a mean over photon energy.", "The lowest plasmon is taken as the first energy at which ε₁ rises through zero with an ε₂ under 2, or under 5 if that zero is sharp.", "The remaining notes are on the crystal's structure and ground state.", "r²SCAN puts the magnetic metals Cr, Fe and Co too low in energy beside many of their compounds, so one that has been made can seem unstable, most of all where that element is among its competing phases."], "structure": {"cell": {"a": 5.723, "b": 3.238, "c": 9.828, "beta": 90.48}, "sites": [["W", "2e", 0.0273, 0.25, 0.2117], ["W", "2e", 0.5313, 0.25, 0.1179], ["W", "2e", 0.6508, 0.25, 0.4216], ["Co", "2e", 0.0059, 0.25, 0.5901], ["Co", "2e", 0.1448, 0.25, 0.9622], ["Co", "2e", 0.6367, 0.25, 0.7039], ["B", "2e", 0.233, 0.25, 0.4196], ["B", "2e", 0.2683, 0.25, 0.7504], ["B", "2e", 0.7666, 0.25, 0.9162]], "relaxed_in": "r²SCAN", "starting_structure": "a calculated one from the Alexandria database"}, "values": {"unscreened_plasma_energy_of_free_electrons_eV": 2.31, "least_unscreened_plasma_energy_over_polarisations_eV": 1.66, "polarisation_of_plasmon_and_onset": "in the direction in which the crystal conducts best", "lowest_plasmon_eV": null, "interband_onset_eV": null, "reflectance_percent": {"450 nm": 56, "550 nm": 58, "633 nm": 59, "650 nm": 60}, "permittivity_at_633_nm": {"ε1": 6.2, "ε2": 34}, "interband_ε2": {"0.5 eV": 55, "0.75 eV": 41, "1 eV": 38, "1.25 eV": 35, "1.5 eV": 39, "2 eV": 33, "3 eV": 21, "5 eV": 12}, "colour_CIELAB": {"L*": 81, "a*": 0, "b*": 2, "C*": 2}, "sunlight_absorbed_by_an_opaque_piece_percent": 41, "daylight_through_a_10_nm_film_percent": 14, "width_of_hyperbolic_range_eV": 0.0, "absorption_of_a_small_sphere_in_water_um2_per_um3": {"400 to 700 nm": 9.8, "700 to 1350 nm": 3.0}, "mean_interband_ε2_from_800_to_2500_nm": 40}, "ground_state": {"method": "r²SCAN", "program": "dft", "energy_above_hull_meV_per_atom": 44, "magnetic_order": "none"}, "notes_on_the_results": {"notes": ["The free electrons' plasma energy is 2.31 eV (3.1 along b, 1.9 at 20° from a and 1.7 at 19° from c). The plasmon is given for light polarised in the direction in which the crystal conducts best. That polarisation's ε₁ first rises through zero at 0.66 eV, but with an ε₂ of 50 that is too damped to count as a plasmon. That polarisation has no plasmon up to 24 eV.", "For light polarised in the direction in which the crystal conducts best, the ε₂ of the transitions between bands is already over 1 at 0.3 eV, the lowest energy that is looked at, so no onset is given.", "At 633 nm, depending on the polarisation, the reflectance runs from 57 to 61%, a contrast of 4 points.", "The absorption of a small sphere of it in water has no strong, clear peak between 0.5 and 5 eV, but rises to 44 μm² per μm³ by 5 eV. The sphere's plasmon needs ε₁ near −3.5 and a small ε₂.", "From 2.34 eV to 4.15 eV, ε₁ is negative for one polarisation and positive for another, and that is the widest of several such stretches. But to count as hyperbolic it has to be larger in size than ε₂ in both, and no such range is 0.05 eV wide. Within that stretch it comes nearest at 2.68 eV, where ε is −4.6 + 25i at 44° from a and 3.9 + 21i along b.", "The remaining notes are on the crystal's structure and ground state.", "The crystal lies 44 meV per atom above another structure of this formula, a measured one (COD 1511056) in space group Pnma."]}, "run_times": {"this_property": ["r²SCAN single point with independent-particle optics (18 atoms, 336 k-points, 84-point k-mesh for the optics, 226 bands, k·p interpolation between the k-points): 2.0 min on 16 vCPUs (Intel Xeon)."]}}